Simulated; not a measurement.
{"formula": "SiC", "space_group": "P3m1", "property": "spin–orbit splittings at the band edges", "method": {"name": "r²SCAN with spin–orbit coupling", "program": "dft", "known_error": "In our tests on 11 semiconductors with no atom heavier than tellurium, r²SCAN's split-off energies were typically 5% under the measured ones (in Carrier and Wei, arXiv:cond-mat/0403409), while its gaps are usually too narrow, and its spin splittings have had only one test against measurement (Sakano et al., arXiv:1205.3005)."}, "notes": ["The bands, and so the gap, were made self-consistent with spin–orbit coupling, with no atom moved.", "The remaining notes are on the crystal's structure and ground state.", "The gap in r²SCAN is typically 20 to 30% too narrow, by our tests."], "structure": {"cell": {"a": 3.078, "c": 98.218}, "sites": [["Si", "1a", 0, 0, 0], ["Si", "1a", 0, 0, 0.0513], ["Si", "1a", 0, 0, 0.1026], ["Si", "1a", 0, 0, 0.1539], ["Si", "1a", 0, 0, 0.2565], ["Si", "1a", 0, 0, 0.3078], ["Si", "1a", 0, 0, 0.4103], ["Si", "1a", 0, 0, 0.4616], ["Si", "1a", 0, 0, 0.5129], ["Si", "1a", 0, 0, 0.5898], ["Si", "1a", 0, 0, 0.6923], ["Si", "1a", 0, 0, 0.7437], ["Si", "1a", 0, 0, 0.8462], ["Si", "1a", 0, 0, 0.8975], ["Si", "1b", "1/3", "2/3", 0.0256], ["Si", "1b", "1/3", "2/3", 0.1282], ["Si", "1b", "1/3", "2/3", 0.1796], ["Si", "1b", "1/3", "2/3", 0.2309], ["Si", "1b", "1/3", "2/3", 0.3334], ["Si", "1b", "1/3", "2/3", 0.3847], ["Si", "1b", "1/3", "2/3", 0.4872], ["Si", "1b", "1/3", "2/3", 0.5385], ["Si", "1b", "1/3", "2/3", 0.6411], ["Si", "1b", "1/3", "2/3", 0.718], ["Si", "1b", "1/3", "2/3", 0.7949], ["Si", "1b", "1/3", "2/3", 0.8718], ["Si", "1b", "1/3", "2/3", 0.9487], ["Si", "1c", "2/3", "1/3", 0.0769], ["Si", "1c", "2/3", "1/3", 0.2052], ["Si", "1c", "2/3", "1/3", 0.2821], ["Si", "1c", "2/3", "1/3", 0.359], ["Si", "1c", "2/3", "1/3", 0.4359], ["Si", "1c", "2/3", "1/3", 0.5642], ["Si", "1c", "2/3", "1/3", 0.6154], ["Si", "1c", "2/3", "1/3", 0.6667], ["Si", "1c", "2/3", "1/3", 0.7693], ["Si", "1c", "2/3", "1/3", 0.8206], ["Si", "1c", "2/3", "1/3", 0.9231], ["Si", "1c", "2/3", "1/3", 0.9744], ["C", "1a", 0, 0, 0.0321], ["C", "1a", 0, 0, 0.0834], ["C", "1a", 0, 0, 0.1347], ["C", "1a", 0, 0, 0.2372], ["C", "1a", 0, 0, 0.2885], ["C", "1a", 0, 0, 0.391], ["C", "1a", 0, 0, 0.4423], ["C", "1a", 0, 0, 0.4936], ["C", "1a", 0, 0, 0.5705], ["C", "1a", 0, 0, 0.6731], ["C", "1a", 0, 0, 0.7244], ["C", "1a", 0, 0, 0.8269], ["C", "1a", 0, 0, 0.8782], ["C", "1a", 0, 0, 0.9808], ["C", "1b", "1/3", "2/3", 0.0064], ["C", "1b", "1/3", "2/3", 0.109], ["C", "1b", "1/3", "2/3", 0.1604], ["C", "1b", "1/3", "2/3", 0.2116], ["C", "1b", "1/3", "2/3", 0.3141], ["C", "1b", "1/3", "2/3", 0.3654], ["C", "1b", "1/3", "2/3", 0.4679], ["C", "1b", "1/3", "2/3", 0.5193], ["C", "1b", "1/3", "2/3", 0.6218], ["C", "1b", "1/3", "2/3", 0.6987], ["C", "1b", "1/3", "2/3", 0.7756], ["C", "1b", "1/3", "2/3", 0.8525], ["C", "1b", "1/3", "2/3", 0.9295], ["C", "1c", "2/3", "1/3", 0.0577], ["C", "1c", "2/3", "1/3", 0.1859], ["C", "1c", "2/3", "1/3", 0.2628], ["C", "1c", "2/3", "1/3", 0.3397], ["C", "1c", "2/3", "1/3", 0.4166], ["C", "1c", "2/3", "1/3", 0.5449], ["C", "1c", "2/3", "1/3", 0.5962], ["C", "1c", "2/3", "1/3", 0.6475], ["C", "1c", "2/3", "1/3", 0.75], ["C", "1c", "2/3", "1/3", 0.8013], ["C", "1c", "2/3", "1/3", 0.9039], ["C", "1c", "2/3", "1/3", 0.9552]], "relaxed_in": "r²SCAN", "starting_structure": "a calculated one from the Materials Project"}, "values": {"r²SCAN_gap_without_the_coupling_eV": 2.27, "r²SCAN_gap_with_the_coupling_eV": 2.27, "valence_top_at": "Γ", "conduction_bottom_at": "L", "valence_spin_splitting_meV": 0, "valence_spin_splitting_coefficient_α_eV_Å": "under 0.05", "conduction_spin_splitting_meV": 0, "conduction_spin_splitting_coefficient_α_eV_Å": "under 0.05"}, "measured": ["Measured on SiC (4H, P63mc): band gap 3.26 eV (300 K).", "Measured on SiC (6H, P63mc): band gap 3.03 eV (0 K, indirect).", "Measured on SiC (6-layer polytype, P63mc): band gap 3.02 eV (an indirect gap, less the exciton's binding energy, at 4.2 K, by photoluminescence)."], "ground_state": {"method": "r²SCAN", "program": "dft", "energy_above_hull_meV_per_atom": 0, "magnetic_order": "none"}, "notes_on_the_results": {"notes": ["Without the coupling, neither edge is a threefold level that lies clear of the other bands, so no split-off energy is given.", "Spins at the valence edge: the band's two branches lie within 1 meV of each other. Near Γ they have no splitting that is linear in k, or one with a coefficient under 0.05 eV Å.", "Spins at the conduction edge: the band's two branches lie within 1 meV of each other. Near L they have no splitting that is linear in k, or one with a coefficient under 0.05 eV Å. The fit gives about 0.010, which is too small to be resolved here."]}, "run_times": {"this_property": ["r²SCAN+SOC single point with band energies (78 atoms, 64 k-points, with a search for the band edges over many further k-points): 5.1 min on 16 vCPUs (AMD EPYC)."]}}